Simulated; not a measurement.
{"formula": "RbSbClF3", "space_group": "P-1", "property": "band gap", "method": {"name": "HSE06, without phonons or spin–orbit coupling, but for the values that name the coupling", "program": "dft"}, "notes": ["HSE06's band edges were sought on its k-mesh, at points where the ground state's bands lie at or near their edges, and where its own levels pointed to a narrower gap. So a place that symmetry doesn't fix is usually taken from those bands, and is only rough.", "The change that spin–orbit coupling makes to the gap is from HSE06 made self-consistent with it.", "Coordinates of k are in the reciprocal axes of the conventional cell."], "structure": {"cell": {"a": 4.481, "b": 7.602, "c": 8.65, "alpha": 110.35, "beta": 99.69, "gamma": 103.28}, "sites": [["Rb", "2i", 0.0094, 0.1887, 0.3376], ["Sb", "2i", 0.3267, 0.6594, 0.2041], ["Cl", "2i", 0.4442, 0.2756, 0.0724], ["F", "2i", 0.2107, 0.2628, 0.7025], ["F", "2i", 0.3189, 0.6249, 0.4205], ["F", "2i", 0.4019, 0.945, 0.3131]], "relaxed_in": "r²SCAN", "starting_structure": "a calculated one from the Open Quantum Materials Database"}, "values": {"band_gap_eV": 5.26, "gap_type": "indirect", "valence_top_at": "near k = (0.03, 0.03, −0.29)", "conduction_bottom_at": "zone-boundary point k = (0, 0.5, −0.5)", "least_direct_gap_eV": 5.36, "least_direct_gap_at": "zone-boundary point k = (0, 0.5, −0.5)", "band_gap_with_spin_orbit_eV": 5.22, "least_direct_gap_with_spin_orbit_eV": 5.31}, "ground_state": {"method": "r²SCAN", "program": "dft", "energy_above_hull_meV_per_atom": 0, "band_gap_eV": 4.6, "band_gap_with_spin_orbit_eV": 4.55, "magnetic_order": "none"}, "notes_on_the_results": {"on_the_method": {"known_error": "In our tests on ten ionic halides to which it gave 4 to 6 eV, HSE06 was 1.1 to 2.6 eV narrower than the measured band gap."}}, "run_times": {"this_property": ["HSE06 single point with band energies, 2 runs (12 atoms): 16 s (16 k-points, bands at 2 k-points) and 23 s (24 k-points, bands at 7 k-points) on 16 vCPUs (Intel Xeon).", "HSE06+SOC single point with band energies (12 atoms, 16 k-points, bands at 2 k-points): 82 s on 16 vCPUs (Intel Xeon).", "Together these used 32 vCPU-minutes."]}}